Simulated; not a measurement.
{"formula": "In6TeO12", "space_group": "R-3", "property": "point defect", "of": {"defect": "F on O's site", "site": ["O", "18f", 0.0221, 0.2207, 0.3962]}, "method": {"name": "HSE06 supercell at one k-point, with the atoms held where r²SCAN left them after a search in PBEsol, and corrected for its size", "program": "VASP 6.6.1, with our DFT code for the band gap and the permittivities, and pydefect 0.10.1 for the correction", "known_error": "Twenty donors' levels were 0.13 eV from measured ones on average, but the eight deeper than 0.1 eV were 0.3 off and the worst 1.2."}, "notes": ["Charges from +1 to −1 were calculated, in a supercell of 76 atoms whose images lie 9.5 Å apart. There, at one mean-value k-point, away from Γ, VASP relaxed eleven defect structures with PBEsol, and then, with r²SCAN, the best at each charge that the defect held. A relaxation stops, often at its first step in the second functional, once it is predicted to gain under 4 meV more in the first or 8 meV in the second, and that gain is counted. One that runs out of steps may have up to 50 meV left. The size correction (after Kumagai and Oba) uses a static permittivity of 14.0 to 15.0 by axis. Of two sites it is on the one that is lowest at a charge of +1, by 0.38 eV in PBEsol. Its other charges were started only there, and on another site its levels may differ.", "Only the nearest neighbours are listed, so longer bonds may be left out.", "The remaining notes are on the crystal's structure and ground state.", "The gap of an oxide of Zn, Cd, In or tetravalent Sn in r²SCAN is often half the real one."], "caution": "Some of these results are doubtful; see the notes after them.", "structure": {"cell": {"a": 9.479, "c": 9.016}, "sites": [["In", "18f", 0.0361, 0.2507, 0.6447], ["Te", "3a", 0, 0, 0], ["O", "18f", 0.0221, 0.2207, 0.3962], ["O", "18f", 0.0272, 0.1839, 0.8842]], "relaxed_in": "r²SCAN", "starting_structure": "a calculated one from the Materials Project"}, "values": {"host_band_gap_eV": 2.87, "stable_charges": [1, 0], "further_charges_may_be_stable": true, "transition_levels": [{"charges": "+1/0", "above_valence_band_eV": 2.86, "below_conduction_band_eV": 0.01, "kind": "shallow donor"}]}, "ground_state": {"method": "r²SCAN", "program": "our DFT code", "energy_above_hull_meV_per_atom": 4, "magnetic_order": "none"}, "notes_on_the_results": {"notes": ["VASP then ran HSE06 on two of the defect's structures and on the perfect cell, with the atoms held. Those are the states that were stable in r²SCAN or might become so, and the hybrid hasn't tested any other charge. The valence-band top is the perfect cell's highest level, moved by r²SCAN's step from its k-point to the true top, and the gap of 2.9 eV is HSE06's by our DFT code. These values leave out spin–orbit coupling, which hardly changes the ground state's gap.", "As the Fermi level rises through the gap, the defect's charge goes from +1 to 0. (+1/0) is shallow: no deeper state of its electron was found, and a hydrogen-like model with a calculated band mass of 0.22 free-electron masses binds it by roughly 0.014 eV. No negative state was found to be stable in the gap.", "Counting from the valence-band top, the study from r²SCAN's energies, in the same gap, has (+1/0) shallow, about 0.014 eV from the conduction-band bottom by a hydrogen-like model.", "At a charge of +1, it has 4 In at 2.15 to 2.48 Å, where O had 4 In at 2.08 to 2.25 Å.", "In HSE06 some of the charge is in a band at a charge of 0, so that state is left out.", "At a charge of −1 the extra electrons spread widely from each of the search's usual starting structures that settled in PBEsol, whose conduction band lies too low. So four distorted starting structures were relaxed again at a k-point where that band lies 0.92 eV higher. None gave a settled structure with those electrons localised in the gap. A DX centre isn't ruled out.", "These further numbers aren't settled. A state at a charge of 0 isn't counted, since some of the charge is in a band. If it is counted, then by HSE06's own states, at +1 and 0, (+1/0) lies 0.69 eV inside the conduction band. The energy of so spread an electron depends on the cell. At its one k-point, the perfect crystal's lowest empty level lies 0.98 eV above the conduction-band bottom, and the electron gains up to 0.14 eV by exchange with itself.", "A shallow level's depth isn't the hybrid's own, since the model takes its mass and permittivity from the study in r²SCAN. HSE06 often makes so wide a gap too narrow, by a few tenths of an eV or, in the widest, by over 2 eV, so levels may lie further from one edge or both than is given, and one just inside the true gap may be missed."]}, "run_times": {"this_property": ["Our DFT code, HSE06 single point with band energies (19 atoms, 54 k-points, bands at 2 k-points): 71 s on 16 vCPUs (AMD EPYC).", "Our DFT code, r²SCAN single point with band energies (19 atoms, 100 k-points, bands at 4 k-points): 13 s on 4 vCPUs (AMD EPYC).", "Our DFT code, r²SCAN DFPT Γ-point phonons, permittivity and Born charges with their ground state (19 atoms, 81 k-points, further k-points of its own for the field's response): 58 s on 16 vCPUs (AMD EPYC).", "pydefect, finite-size charge corrections, 11 runs: 2 to 3 s each on 4 vCPUs (AMD EPYC), summing to 29 s.", "Its runs, timed or not, include those on the perfect crystal, and the semilocal search for the defect's structures."]}}